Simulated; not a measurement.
{"property": "migration barrier of a dopant or an impurity", "host": "HfO2", "host_structure": "polar orthorhombic", "guest": "Pd", "defect": "interstitial Pd", "charge": 0, "unpaired_electrons": 0, "choice_of_charge": "A rough first look in r²SCAN tried the charges +2, +1 and 0. This one was taken as the lowest of those over part of the gap. It needn't be the stable one at a given Fermi level.", "definition": "The highest point of the lowest path that was found on which the guest can travel without end in at least one direction, counted from the defect's lowest form (a form is a relaxed local minimum), at a fixed charge and spin. As for diffusion in equilibrium, the path needn't pass through that form, though a guest that starts there has to get out of it first. The guest may take a host atom's site while that atom stays beside it (within 3.3 Å for the lowest form, unless the path has a lower one, and about 4.7 Å on the way, or 0.3 Å more in the larger cell). It leaves out the energy to form the defect, and any trapping at others.", "method": "Plane-wave PAW DFT in our DFT code, on the host's r²SCAN lattice, with the supercell fixed and all atoms free. Forms were relaxed from many starts and joined by climbing-image elastic bands, in r²SCAN at 420 eV, in 96 sites with one mean-value k-point. The search then went on from its low forms and hops in 288 sites with the Γ point. In all it took 105 relaxations and 59 bands in r²SCAN. r²SCAN's barrier is from single points on the deciding structures, at 520 eV with one mean-value k-point. HSE06's adds to each of those the change from r²SCAN to HSE06 in the 96-site cell, where both relaxed the forms and the bands. HSE06 had no search of its own. The barrier has no spin polarisation. Single points at 420 eV, with the searches' k-points, then tested the lowest form and the highest saddle against r²SCAN's triplet and, if that lay under 2.5 eV above, against a start with opposite spins. Warnings about magnetism can come from those. There is no zero-point, thermal, spin–orbit or added dispersion term.", "known_errors": "Against measured barriers of interstitials, r²SCAN missed 13 in covalent semiconductors, mostly silicon, by 0.11 eV on average (at worst 0.75 too low); 5 of H, Li and He in TiO₂, SnO₂ and In₂O₃ by 0.42 eV on average (at worst 1.15 too low); and 10 loosely measured ones, most in nitrides, by 0.43 eV on average (at worst 1.15 too low). HSE06 did about as well. None was of a halogen or in HfO₂, ZrO₂ or Al₂O₃, and a measured barrier can include trapping or be along a harder direction. The search can miss a lower form or path. A second one, with other random starts and twice the effort, moved 3 of 97 barriers by over 0.1 eV. VASP, on the same structures, came within 0.02 eV of 18 r²SCAN barriers of closed-shell defects in hosts with a gap, on average, and 0.11 at worst.", "migration_barrier_eV": {"r2SCAN": 0.95, "HSE06": 0.93}, "r2SCAN_barrier_is_for_travel": "along [0 0 1]", "directions": {"about": "These are r²SCAN's as relaxed, and those by extent count from form A. Directions and planes are in the conventional cell, and stand for their equivalents, which together may span more dimensions than one path does. All but the lowest had a lighter search, and so are upper bounds.", "r2SCAN_barriers_by_extent_of_travel_eV": {"along [0 0 1]": 0.95, "within the (0 1 0) plane": 1.13, "in all three dimensions": 2.29}}, "path": {"about": "Structures and energies here are r²SCAN's as relaxed, before the final single points, and energies count from form A. A letter stands for all of a form's copies by symmetry, and a hop may be taken either way. Up to five of the lowest forms are listed, with those on the path. Other atoms than those named may lie well off their sites.", "forms": {"A": {"r2SCAN_energy_eV": 0.0, "is": "Pd between the sites. Nearest to the guest are 4 O at 2.17 to 2.30 Å and 3 Hf at 2.44 to 2.56 Å."}, "B": {"r2SCAN_energy_eV": 0.4, "is": "Pd between the sites. Nearest to the guest are 3 O at 2.06 to 2.29 Å, 1 Hf at 2.43 Å and 2 O at 2.52 to 2.54 Å."}, "C": {"r2SCAN_energy_eV": 0.72, "is": "Pd between the sites. Nearest to the guest are 2 O at 1.97 to 2.13 Å, 1 O at 2.33 Å and 1 Hf at 2.43 Å."}, "D": {"r2SCAN_energy_eV": 0.96, "is": "Pd between the sites, with a displaced O atom 2.0 Å from it. Nearest to the guest are 3 O at 2.00 to 2.26 Å and 1 Hf at 2.47 Å."}}, "hops": [{"hop": 1, "between": ["A", "A"], "largest_moves": "Pd by 2.9 Å", "r2SCAN_energies_along_it_eV": [0.0, 0.13, 0.24, 0.46, 0.66, 0.82, 0.95, 0.71, 0.17, 0.0], "is_the_highest": true}], "a_sequence_of_hops_that_repeats": [1], "at_the_highest_saddle": "Nearest to the guest are 3 O at 2.00 to 2.22 Å and 1 Hf at 2.35 Å."}, "r2SCAN_as_relaxed_by_sites_in_the_supercell_eV": {"96": 0.91, "288": 0.95, "96, for the larger cell's form and saddle": 0.91}, "structures": {"about": "The cells are the host's r²SCAN ones. The atoms are those within 4.5 Å of the guest, in Å from it, as r²SCAN relaxed them. The saddle needn't lie beside the lowest form.", "space_group": "Pca2_1 (29)", "conventional_cell_ang": [[5.246, 0.0, 0.0], [0.0, 5.03, 0.0], [0.0, 0.0, 5.059]], "supercell_ang": [[10.493, 0.0, 10.118], [10.493, 0.0, -10.118], [0.0, 15.091, -10.118]], "lowest_form": ["Pd 0.00 0.00 0.00", "O -0.02 1.03 1.91", "O 1.38 0.40 -1.64", "O -1.00 -1.94 0.44", "O -1.38 0.99 -1.56", "Hf 0.94 -0.77 2.12", "Hf 0.49 2.21 -0.97", "Hf -2.31 -0.78 -0.79", "O -0.64 -1.73 -2.05", "O 2.57 0.22 1.13", "O 1.83 -2.18 0.60", "O -2.71 0.23 1.08", "Hf 3.03 -0.75 -0.72", "Hf 0.40 -3.10 -0.71", "Hf -1.88 1.92 1.85", "O -0.79 3.19 0.45", "O 1.82 2.90 0.44", "O 1.97 -2.08 -1.98", "Hf 0.75 -0.75 -3.33", "O -0.61 -1.75 3.06", "O -0.67 3.42 -2.13", "Hf -1.90 -3.15 1.81", "O -3.53 -2.10 0.51", "O 1.35 0.15 3.91", "O -0.12 0.95 -4.04", "O 2.04 3.00 -2.11", "O -4.00 0.23 -1.48", "O 3.91 0.94 -1.45", "O -0.11 -4.14 1.09", "O -1.50 1.04 3.88", "Hf -1.88 1.93 -3.34", "Hf 3.41 1.94 1.76", "O 2.10 -2.16 3.16", "O -3.28 -2.17 -2.04"], "highest_saddle": ["Pd 0.00 0.00 0.00", "O -0.98 1.55 0.80", "O 0.40 -1.90 -0.59", "O 2.14 0.61 0.09", "Hf -1.95 -0.47 1.22", "Hf 1.62 -0.61 -1.81", "Hf 1.12 2.22 0.99", "O 0.58 1.13 -2.36", "O -0.26 -1.59 2.16", "Hf -1.21 2.16 -1.62", "O 0.62 1.19 2.83", "O -2.07 0.46 -2.34", "O -2.60 -1.93 -0.27", "O -0.12 -1.53 -2.94", "Hf 1.11 -2.98 0.98", "O 2.84 -1.80 -0.41", "O -3.40 0.49 0.19", "O 0.06 3.47 -0.37", "Hf -1.17 -2.89 -1.58", "O -2.16 0.43 3.04", "O 2.46 -1.89 2.14", "Hf 1.42 -0.56 3.45", "Hf 3.77 -0.53 0.91", "O -0.68 -3.93 0.23", "O 3.27 0.45 -2.44", "O -2.63 3.14 -0.39", "Hf -3.81 -0.57 -1.62", "O 2.71 3.18 -0.34", "Hf -1.16 2.17 3.41", "O -2.94 -1.92 2.31", "O 3.18 0.44 2.74", "O -0.08 3.63 2.21", "O -2.75 -1.92 -2.85", "O 2.55 -2.02 -2.97", "Hf -1.52 -0.56 -4.15"]}, "warnings_in_any_run_including_those_set_aside": {"cutoff_below_recommended": "The cutoff of 420 eV is below the recommended 500 eV.", "changed_orbitals": "An atom's p, d or f electrons moved to other orbitals or atoms between two SCF runs.", "neb_end_point": "The first end point is at least 0.182 eV higher than another geometry on the same side of the energy maximum, so the barrier from this end point is underestimated."}, "run_times": ["a first look at one charge, with several r²SCAN relaxations side by side, in our DFT code (97 atoms): 777 s on 16 vCPUs (AMD EPYC).", "a stretch of the search, which is many r²SCAN relaxations and elastic bands, in our DFT code, 4 runs (97 to 289 atoms): 4,759 to 6,459 s each on 16 vCPUs (AMD EPYC).", "r²SCAN single point, in our DFT code, 2 runs (97 atoms): 32 to 36 s each on 16 vCPUs (AMD EPYC).", "r²SCAN single point, at the higher cutoff and on the finer mesh, in our DFT code, 3 runs (289 atoms): 205 to 269 s each on 16 vCPUs (AMD EPYC).", "relaxations in r²SCAN and then in HSE06, in our DFT code (97 atoms): 151 s on 16 vCPUs (AMD EPYC).", "elastic bands in r²SCAN and then in HSE06, with their ends' relaxations, in our DFT code, 2 runs (97 atoms): 897 to 1,079 s each on 16 vCPUs (AMD EPYC).", "HSE06 single point, in our DFT code (97 atoms): 103 s on 16 vCPUs (AMD EPYC).", "r²SCAN single points that test a closed shell against spin-polarised states, in our DFT code, 3 runs (97 to 289 atoms): 101 to 433 s each on 16 vCPUs (AMD EPYC)."]}